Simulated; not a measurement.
{"formula": "AgCoPaO4", "space_group": "Imma", "property": "effective masses", "method": {"name": "r²SCAN+U without spin–orbit coupling or phonons, as the bare bands' conductivity masses, averaged over each edge's carriers at 300 K", "program": "The DFT code and BoltzTraP2 26.3.1"}, "notes": ["A carrier's mass is the harmonic mean over directions.", "The distance to the next band is the least at one k-point, among the states within 0.1 eV of the edge.", "The moments are held in their order, which a real crystal may have lost at 300 K. Another order, even of nearly the same energy, can halve or double a heavy mass.", "These masses can depend strongly on the U, and with the same U two codes differed by a quarter in one of our tests. Real carriers in such a crystal may hop as small polarons, which are left out.", "In reality an actinide's 5f bands are much changed by spin–orbit coupling and by correlation, which are left out, so the figures for any edge that is made of them are only a rough guide.", "The remaining notes are on the crystal's structure and ground state.", "Few compounds of Pa have been made, so a missing competing phase is likelier than usual.", "In our tests on oxides, the gap in r²SCAN with a U missed measured ones by 0.5 eV on average, and was about as often too wide as too narrow.", "r²SCAN+U can choose the wrong magnetic order, or give one to a crystal that really has none."], "caution": "Some of these results are doubtful; see the notes after them.", "structure": {"cell": {"a": 6.079, "b": 7.135, "c": 9.083}, "sites": [["Ag", "4e", 0, 0.25, 0.6742], ["Co", "4c", 0.25, 0.25, 0.25], ["Pa", "4a", 0, 0, 0], ["O", "8h", 0, 0.0475, 0.2323], ["O", "8i", 0.2186, 0.25, 0.0074]], "relaxed_in": "r²SCAN+U (U = 2.3 eV on Co)", "starting_structure": "a calculated one from the Alexandria database"}, "values": {"electron_mass_mₑ": 1.3, "electron_masses_by_direction_mₑ": {"along b": 0.96, "along c": 1.5, "along a": 1.6}, "electron_density_of_states_mass_mₑ": 1.0, "effective_density_of_conduction_states_at_300_K_per_cm3": 2.5e+19, "distance_to_the_next_conduction_band_of_its_spin_eV": 0.0, "hole_mass_mₑ": 5.3, "hole_masses_by_direction_mₑ": {"along c": 3.0, "along b": 8.6, "along a": 9.0}, "hole_density_of_states_mass_mₑ": 9.5, "effective_density_of_valence_states_at_300_K_per_cm3": 7.4e+20, "distance_to_the_next_valence_band_of_its_spin_eV": 0.0}, "ground_state": {"method": "r²SCAN+U", "program": "dft", "energy_above_hull_meV_per_atom": 156, "magnetic_order": "antiferromagnetic"}, "notes_on_the_results": {"notes": ["The magnetic cell is twice as large as the crystal's primitive cell. That folds the bands, so the next band can be the same one, brought from another wavevector."], "on_the_method": {"known_error": "We have no test on magnets or on bands as narrow as its holes', whose masses depend strongly on the functional and the U, and whose real carriers often hop as small polarons."}}, "run_times": {"this_property": ["r²SCAN+U single point with band energies, 9 runs (28 atoms, 96 k-points, spin-polarised): from 39 s (bands at 1 k-point) to 4.6 min (bands at 160 k-points) on 16 vCPUs, summing to 21 min.", "BoltzTraP2, band interpolation and Boltzmann transport (28 atoms, 26 bands, 619 irreducible k-points): 20 s on 4 vCPUs (AMD EPYC).", "Together these used 5.6 vCPU-hours."]}}